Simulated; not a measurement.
{"formula": "Sc2Pd3Zn2", "space_group": "C2/m", "property": "Bader charges", "method": {"name": "r²SCAN, with Bader's analysis of the density", "program": "our DFT code", "known_error": "In our tests on over 100 crystals, our DFT code's and VASP's mean charges of an element differed by 0.01 e in the median, and by about 0.3 e at most, in perchlorates, where our DFT code's match a calculation with all the electrons."}, "notes": ["A Bader charge is not an oxidation state: in a salt it's usually smaller, and in an alloy it also counts how the atoms share the space.", "Our own script averages the atoms' charges, and gives any maximum of the density on a bond between two like atoms of a non-metal or metalloid to those atoms.", "Electrons between the atoms, as in an electride, count as an atom's unless the density has a maximum there."], "structure": {"cell": {"a": 7.885, "b": 4.598, "c": 7.501, "beta": 121.28}, "sites": [["Sc", "4i", 0.2519, 0, 0.8306], ["Pd", "2a", 0, 0, 0], ["Pd", "4i", 0.4595, 0, 0.2686], ["Zn", "4i", 0.196, 0, 0.3966]], "relaxed_in": "r²SCAN", "starting_structure": "a calculated one from the Alexandria database"}, "values": {"mean_charges_e": {"Sc": 1.63, "Pd": -1.09, "Zn": 0.0}, "mean_basin_volumes_Å3": {"Sc": 10.7, "Pd": 21.4, "Zn": 15.3}}, "ground_state": {"method": "r²SCAN", "program": "our DFT code", "energy_above_hull_meV_per_atom": 43, "magnetic_order": "none"}, "run_times": {"this_property": ["Our DFT code, r²SCAN single point with Bader charges (7 atoms, 768 k-points): 17 s on 16 vCPUs (AMD EPYC)."]}}